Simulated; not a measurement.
{"material": "amorphous Ga₀.₈Mg₀.₂O₁.₄ on GaN", "family": "amorphous insulators on GaN and silicon carbide", "design": {"channel": "GaN", "host": "Ga", "guest": "Mg", "share": 0.2, "nitrogen": 0}, "what": "one periodic stack of amorphous Ga₀.₈Mg₀.₂O₁.₄ and GaN(0001), with two interfaces", "formula": "Ga164Mg11H18N120O86", "method": "Quenched from the melt with the learned potential PET-MAD, and partly relaxed in r²SCAN with the channel's inner planes held. The barriers use this stack's line-up, HSE06 edges for the channel, and dielectric-dependent PBE0 edges for the vibrating glass. The channel is two mirrored halves, whose backs are capped with hydrogen and face each other across a gap.", "check_against_measurements": {"summary": "Barriers for holes were compared with 18 photoemission values from three groups, mostly of simple oxides on GaN. A change of insulator within one group's values was 0.63 eV off, against 1.03 eV for predicting no change, but among the metal oxides alone it was hardly better than predicting no change. Barriers for electrons failed the same check (1.6 eV off, no better than no change), and oxynitrides, the interface's own dipole and the other properties are unchecked.", "properties": {"barrier for holes": {"bar": "missed, with an error in a change of 0.63 eV, where 0.5 was allowed and predicting no change gives 1.03", "least_change_taken_as_resolved": "0.65 eV"}}, "failed": {"barrier for electrons": "an error in a change of 1.63 eV, against a bar of 0.50 and 1.60 for predicting no change"}}, "known_limit": "Against 12 measured cases on GaN and SiC, ten of this method's conduction edges were within about 0.8 eV, as often high as low. MgO's was about 3 eV too low, and that of an oxide of Al and Ti 1.5 eV too high. So a change in the barrier for electrons between insulators was no better than predicting none.", "caveats": ["By our own rule, a cell is partly crystallised if its cations' strongest Bragg peak is over half a perfect crystal's. Glassy ones have 0.15 to 0.4 of it, and some lie between.", "The hybrid's gaps of these glasses can miss those of real films by about 2 eV either way. Silica's is 9.9 eV against a measured 8.9 (Afanas'ev and Stesmans, 2000), and MgO's barriers on GaN are 2.3 eV for holes and 0.1 for electrons, against a measured 1.2 and 2.8 (Supardan and colleagues, 2019)."], "against_photoemission": "This very pair wasn't compared. In the check's Ga₂O₃ on GaN, the insulator's conduction edge over the channel's valence edge is 0.38 eV below one group's measured value, and the barrier for holes is within 0.1 eV of one group's measured value. This design may miss by another amount.", "quench_ps": 13.8, "partly_crystallised": false, "strongest_bragg_peak_of_the_cations": 0.238, "barriers_ev": {"electrons": 0.521, "holes": 1.228}, "r2scan_gap_at_one_k_point_ev": 2.2, "largest_force_left_ev_angstrom": 0.087, "structure_from_learned_potential": {"lattice_angstrom": [[9.567, 5.524, 0.0], [-9.567, 5.524, 0.0], [0.0, 0.0, 47.124]], "sites_fractional": [["Ga", 0.0046, 0.499, 0.5951], ["Ga", 0.1731, 0.8316, 0.5954], ["Ga", 0.0069, 0.9996, 0.596], ["Ga", 0.1698, 0.3325, 0.5942], ["Ga", 0.3373, 0.6642, 0.5948], ["Ga", 0.3381, 0.1637, 0.5955], ["Ga", 0.5027, 0.4989, 0.5943], ["Ga", 0.6727, 0.8309, 0.5956], ["Ga", 0.5082, 0.0006, 0.5945], ["Ga", 0.6716, 0.3318, 0.5931], ["Ga", 0.8427, 0.6666, 0.5944], ["Ga", 0.839, 0.1686, 0.5958], ["N", 0.1714, 0.6653, 0.5817], ["N", 0.3391, 0.9981, 0.5818], ["N", 0.1724, 0.166, 0.5818], ["N", 0.3367, 0.4993, 0.581], ["N", 0.5053, 0.8315, 0.582], ["N", 0.5027, 0.3315, 0.5815], ["N", 0.6735, 0.6651, 0.582], ["N", 0.8386, 0.9999, 0.5829], ["N", 0.672, 0.1653, 0.5809], ["N", 0.8387, 0.4996, 0.581], ["N", 0.0071, 0.8335, 0.5815], ["N", 0.0038, 0.3332, 0.5811], ["Ga", 0.167, 0.6664, 0.5403], ["Ga", 0.3339, 0.9998, 0.5404], ["Ga", 0.1674, 0.1664, 0.5404], ["Ga", 0.3335, 0.4999, 0.5399], ["Ga", 0.5007, 0.8331, 0.5404], ["Ga", 0.4998, 0.3328, 0.5401], ["Ga", 0.6676, 0.6665, 0.5403], ["Ga", 0.8341, 0.0002, 0.5409], ["Ga", 0.6675, 0.1661, 0.5399], ["Ga", 0.8344, 0.5003, 0.5399], ["Ga", 0.0011, 0.8337, 0.5403], ["Ga", 0.0002, 0.3334, 0.5401], ["N", 0.0, 0.5, 0.5267], ["N", 0.1667, 0.8333, 0.5267], ["N", 0.0, 0.0, 0.5267], ["N", 0.1667, 0.3333, 0.5267], ["N", 0.3333, 0.6667, 0.5267], ["N", 0.3333, 0.1667, 0.5267], ["N", 0.5, 0.5, 0.5267], ["N", 0.6667, 0.8333, 0.5267], ["N", 0.5, 0.0, 0.5267], ["N", 0.6667, 0.3333, 0.5267], ["N", 0.8333, 0.6667, 0.5267], ["N", 0.8333, 0.1667, 0.5267], ["Ga", 0.0, 0.5, 0.4852], ["Ga", 0.1667, 0.8333, 0.4852], ["Ga", 0.0, 0.0, 0.4852], ["Ga", 0.1667, 0.3333, 0.4852], ["Ga", 0.3333, 0.6667, 0.4852], ["Ga", 0.3333, 0.1667, 0.4852], ["Ga", 0.5, 0.5, 0.4852], ["Ga", 0.6667, 0.8333, 0.4852], ["Ga", 0.5, 0.0, 0.4852], ["Ga", 0.6667, 0.3333, 0.4852], ["Ga", 0.8333, 0.6667, 0.4852], ["Ga", 0.8333, 0.1667, 0.4852], ["N", 0.1667, 0.6667, 0.4716], ["N", 0.3333, 1.0, 0.4716], ["N", 0.1667, 0.1667, 0.4716], ["N", 0.3333, 0.5, 0.4716], ["N", 0.5, 0.8333, 0.4716], ["N", 0.5, 0.3333, 0.4716], ["N", 0.6667, 0.6667, 0.4716], ["N", 0.8333, 1.0, 0.4716], ["N", 0.6667, 0.1667, 0.4716], ["N", 0.8333, 0.5, 0.4716], ["N", 0.0, 0.8333, 0.4716], ["N", 1.0, 0.3333, 0.4716], ["Ga", 0.1667, 0.6667, 0.4301], ["Ga", 0.3333, 1.0, 0.4301], ["Ga", 0.1667, 0.1667, 0.4301], ["Ga", 0.3333, 0.5, 0.4301], ["Ga", 0.5, 0.8333, 0.4301], ["Ga", 0.5, 0.3333, 0.4301], ["Ga", 0.6667, 0.6667, 0.4301], ["Ga", 0.8333, 1.0, 0.4301], ["Ga", 0.6667, 0.1667, 0.4301], ["Ga", 0.8333, 0.5, 0.4301], ["Ga", 0.0, 0.8333, 0.4301], ["Ga", 1.0, 0.3333, 0.4301], ["N", 0.0, 0.5, 0.4165], ["N", 0.1667, 0.8333, 0.4165], ["N", 0.0, 0.0, 0.4165], ["N", 0.1667, 0.3333, 0.4165], ["N", 0.3333, 0.6667, 0.4165], ["N", 0.3333, 0.1667, 0.4165], ["N", 0.5, 0.5, 0.4165], ["N", 0.6667, 0.8333, 0.4165], ["N", 0.5, 0.0, 0.4165], ["N", 0.6667, 0.3333, 0.4165], ["N", 0.8333, 0.6667, 0.4165], ["N", 0.8333, 0.1667, 0.4165], ["Ga", 0.0, 0.5, 0.3749], ["Ga", 0.1667, 0.8333, 0.3749], ["Ga", 0.0, 0.0, 0.3749], ["Ga", 0.1667, 0.3333, 0.3749], ["Ga", 0.3333, 0.6667, 0.3749], ["Ga", 0.3333, 0.1667, 0.3749], ["Ga", 0.5, 0.5, 0.3749], ["Ga", 0.6667, 0.8333, 0.3749], ["Ga", 0.5, 0.0, 0.3749], ["Ga", 0.6667, 0.3333, 0.3749], ["Ga", 0.8333, 0.6667, 0.3749], ["Ga", 0.8333, 0.1667, 0.3749], ["N", 0.1667, 0.6667, 0.3614], ["N", 0.3333, 1.0, 0.3614], ["N", 0.1667, 0.1667, 0.3614], ["N", 0.3333, 0.5, 0.3614], ["N", 0.5, 0.8333, 0.3614], ["N", 0.5, 0.3333, 0.3614], ["N", 0.6667, 0.6667, 0.3614], ["N", 0.8333, 1.0, 0.3614], ["N", 0.6667, 0.1667, 0.3614], ["N", 0.8333, 0.5, 0.3614], ["N", 0.0, 0.8333, 0.3614], ["N", 1.0, 0.3333, 0.3614], ["H", 0.3333, 1.0, 0.3397], ["H", 0.1667, 0.1667, 0.3397], ["H", 0.3333, 0.5, 0.3397], ["H", 0.5, 0.8333, 0.3397], ["H", 0.6667, 0.6667, 0.3397], ["H", 0.6667, 0.1667, 0.3397], ["H", 0.8333, 0.5, 0.3397], ["H", 0.0, 0.8333, 0.3397], ["H", 1.0, 0.3333, 0.3397], ["Ga", 0.9985, 0.4957, 0.0003], ["Ga", 0.1624, 0.8253, 0.9976], ["Ga", 0.9961, 0.9956, 0.9993], ["Ga", 0.1691, 0.3342, 0.0023], ["Ga", 0.3341, 0.6634, 0.0019], ["Ga", 0.3274, 0.1639, 0.9977], ["Ga", 0.4982, 0.4993, 0.0013], ["Ga", 0.6617, 0.8274, 0.9997], ["Ga", 0.4953, 0.9992, 0.9982], ["Ga", 0.6669, 0.3313, 1.0], ["Ga", 0.8344, 0.6666, 0.0004], ["Ga", 0.8307, 0.1625, 0.001], ["N", 0.1656, 0.6633, 0.0135], ["N", 0.3286, 0.9968, 0.0111], ["N", 0.1636, 0.1614, 0.0135], ["N", 0.3375, 0.5025, 0.0162], ["N", 0.4981, 0.8362, 0.0134], ["N", 0.4962, 0.3289, 0.0123], ["N", 0.6674, 0.6663, 0.0142], ["N", 0.8291, 0.9949, 0.0133], ["N", 0.6615, 0.1629, 0.0133], ["N", 0.8329, 0.498, 0.014], ["N", 0.0017, 0.8315, 0.0133], ["N", 0.9975, 0.3289, 0.014], ["Ga", 0.1664, 0.6666, 0.0549], ["Ga", 0.3327, 0.9994, 0.0539], ["Ga", 0.1664, 0.1654, 0.0548], ["Ga", 0.3344, 0.5008, 0.0563], ["Ga", 0.5002, 0.8344, 0.0549], ["Ga", 0.4992, 0.3324, 0.0545], ["Ga", 0.6672, 0.6672, 0.0553], ["Ga", 0.833, 0.999, 0.0548], ["Ga", 0.6655, 0.1658, 0.0549], ["Ga", 0.8335, 0.5, 0.0551], ["Ga", 0.0006, 0.8331, 0.0546], ["Ga", 0.9997, 0.3329, 0.0553], ["N", 0.0, 0.5, 0.0687], ["N", 0.1667, 0.8333, 0.0687], ["N", 0.0, 0.0, 0.0687], ["N", 0.1667, 0.3333, 0.0687], ["N", 0.3333, 0.6667, 0.0687], ["N", 0.3333, 0.1667, 0.0687], ["N", 0.5, 0.5, 0.0687], ["N", 0.6667, 0.8333, 0.0687], ["N", 0.5, 0.0, 0.0687], ["N", 0.6667, 0.3333, 0.0687], ["N", 0.8333, 0.6667, 0.0687], ["N", 0.8333, 0.1667, 0.0687], ["Ga", 0.0, 0.5, 0.1102], ["Ga", 0.1667, 0.8333, 0.1102], ["Ga", 0.0, 0.0, 0.1102], ["Ga", 0.1667, 0.3333, 0.1102], ["Ga", 0.3333, 0.6667, 0.1102], ["Ga", 0.3333, 0.1667, 0.1102], ["Ga", 0.5, 0.5, 0.1102], ["Ga", 0.6667, 0.8333, 0.1102], ["Ga", 0.5, 0.0, 0.1102], ["Ga", 0.6667, 0.3333, 0.1102], ["Ga", 0.8333, 0.6667, 0.1102], ["Ga", 0.8333, 0.1667, 0.1102], ["N", 0.1667, 0.6667, 0.1238], ["N", 0.3333, 1.0, 0.1238], ["N", 0.1667, 0.1667, 0.1238], ["N", 0.3333, 0.5, 0.1238], ["N", 0.5, 0.8333, 0.1238], ["N", 0.5, 0.3333, 0.1238], ["N", 0.6667, 0.6667, 0.1238], ["N", 0.8333, 1.0, 0.1238], ["N", 0.6667, 0.1667, 0.1238], ["N", 0.8333, 0.5, 0.1238], ["N", 0.0, 0.8333, 0.1238], ["N", 1.0, 0.3333, 0.1238], ["Ga", 0.1667, 0.6667, 0.1653], ["Ga", 0.3333, 1.0, 0.1653], ["Ga", 0.1667, 0.1667, 0.1653], ["Ga", 0.3333, 0.5, 0.1653], ["Ga", 0.5, 0.8333, 0.1653], ["Ga", 0.5, 0.3333, 0.1653], ["Ga", 0.6667, 0.6667, 0.1653], ["Ga", 0.8333, 1.0, 0.1653], ["Ga", 0.6667, 0.1667, 0.1653], ["Ga", 0.8333, 0.5, 0.1653], ["Ga", 0.0, 0.8333, 0.1653], ["Ga", 1.0, 0.3333, 0.1653], ["N", 0.0, 0.5, 0.1789], ["N", 0.1667, 0.8333, 0.1789], ["N", 0.0, 0.0, 0.1789], ["N", 0.1667, 0.3333, 0.1789], ["N", 0.3333, 0.6667, 0.1789], ["N", 0.3333, 0.1667, 0.1789], ["N", 0.5, 0.5, 0.1789], ["N", 0.6667, 0.8333, 0.1789], ["N", 0.5, 0.0, 0.1789], ["N", 0.6667, 0.3333, 0.1789], ["N", 0.8333, 0.6667, 0.1789], ["N", 0.8333, 0.1667, 0.1789], ["Ga", 0.0, 0.5, 0.2205], ["Ga", 0.1667, 0.8333, 0.2205], ["Ga", 0.0, 0.0, 0.2205], ["Ga", 0.1667, 0.3333, 0.2205], ["Ga", 0.3333, 0.6667, 0.2205], ["Ga", 0.3333, 0.1667, 0.2205], ["Ga", 0.5, 0.5, 0.2205], ["Ga", 0.6667, 0.8333, 0.2205], ["Ga", 0.5, 0.0, 0.2205], ["Ga", 0.6667, 0.3333, 0.2205], ["Ga", 0.8333, 0.6667, 0.2205], ["Ga", 0.8333, 0.1667, 0.2205], ["N", 0.1667, 0.6667, 0.234], ["N", 0.3333, 1.0, 0.234], ["N", 0.1667, 0.1667, 0.234], ["N", 0.3333, 0.5, 0.234], ["N", 0.5, 0.8333, 0.234], ["N", 0.5, 0.3333, 0.234], ["N", 0.6667, 0.6667, 0.234], ["N", 0.8333, 1.0, 0.234], ["N", 0.6667, 0.1667, 0.234], ["N", 0.8333, 0.5, 0.234], ["N", 0.0, 0.8333, 0.234], ["N", 1.0, 0.3333, 0.234], ["H", 0.3333, 1.0, 0.2557], ["H", 0.1667, 0.1667, 0.2557], ["H", 0.3333, 0.5, 0.2557], ["H", 0.5, 0.8333, 0.2557], ["H", 0.6667, 0.6667, 0.2557], ["H", 0.6667, 0.1667, 0.2557], ["H", 0.8333, 0.5, 0.2557], ["H", 0.0, 0.8333, 0.2557], ["H", 1.0, 0.3333, 0.2557], ["O", 0.5364, 0.529, 0.9621], ["Ga", 0.8295, 0.4002, 0.8282], ["O", 0.1309, 0.8065, 0.803], ["Mg", 0.7317, 0.4521, 0.7653], ["O", 0.2265, 0.7353, 0.8598], ["O", 0.8455, 0.1954, 0.6344], ["Ga", 0.6921, 0.1833, 0.6563], ["Ga", 0.2894, 0.072, 0.874], ["O", 0.1089, 0.95, 0.8561], ["O", 0.2283, 0.3717, 0.9669], ["O", 0.9946, 0.8023, 0.7345], ["O", 0.7493, 0.108, 0.7654], ["O", 0.3517, 0.155, 0.6352], ["O", 0.0052, 0.5044, 0.6345], ["O", 0.0212, 0.5, 0.8237], ["Mg", 0.9869, 0.8036, 0.938], ["Ga", 0.4952, 0.3366, 0.6563], ["O", 0.4832, 0.7581, 0.8553], ["Ga", 0.3704, 0.4003, 0.843], ["Ga", 0.2563, 0.2773, 0.9401], ["O", 0.7482, 0.3165, 0.7924], ["Ga", 0.6831, 0.5053, 0.948], ["Mg", 0.167, 0.4456, 0.8156], ["O", 0.0473, 0.6569, 0.6893], ["Ga", 0.147, 0.7558, 0.8921], ["O", 0.0326, 0.9966, 0.6342], ["O", 0.9569, 0.2959, 0.7266], ["O", 0.985, 0.9711, 0.9611], ["O", 0.2815, 0.3526, 0.8092], ["O", 0.8601, 0.8203, 0.8336], ["O", 0.7385, 0.4168, 0.7253], ["O", 0.7333, 0.773, 0.8776], ["O", 0.3911, 0.8644, 0.6768], ["O", 0.8006, 0.5232, 0.8519], ["O", 0.8483, 0.3331, 0.9008], ["Ga", 0.5584, 0.0582, 0.8476], ["O", 0.5382, 0.8385, 0.729], ["Ga", 0.008, 0.8415, 0.6544], ["Ga", 0.6985, 0.6396, 0.8481], ["Mg", 0.1724, 0.6506, 0.6594], ["O", 0.6553, 0.806, 0.6349], ["Ga", 0.8471, 0.8089, 0.7189], ["Mg", 0.1618, 0.1619, 0.6591], ["Ga", 0.6951, 0.9274, 0.7539], ["O", 0.8084, 0.1531, 0.9618], ["Ga", 0.5133, 0.6645, 0.7181], ["O", 0.5165, 0.6728, 0.6779], ["O", 0.3635, 0.4998, 0.727], ["Mg", 0.929, 0.4683, 0.7142], ["Ga", 0.8306, 0.4921, 0.89], ["O", 0.0941, 0.2099, 0.9194], ["Mg", 0.133, 0.2679, 0.8801], ["O", 0.5227, 0.0008, 0.6343], ["O", 0.4188, 0.2393, 0.727], ["O", 0.024, 0.1994, 0.6816], ["Ga", 0.0096, 0.3372, 0.6562], ["O", 0.2578, 0.9397, 0.9047], ["Mg", 0.2995, 0.02, 0.8081], ["Ga", 0.6169, 0.8413, 0.8855], ["Ga", 0.8077, 0.1681, 0.8798], ["O", 0.3832, 0.4231, 0.9173], ["Ga", 0.9248, 0.9248, 0.8704], ["O", 0.5704, 0.6216, 0.8192], ["O", 0.9386, 0.116, 0.8684], ["O", 0.6692, 0.4993, 0.67], ["Ga", 0.946, 0.0387, 0.9288], ["O", 0.2006, 0.6336, 0.9087], ["Mg", 0.1655, 0.3541, 0.7137], ["Ga", 0.675, 0.6693, 0.6601], ["Ga", 0.1685, 0.6844, 0.8234], ["O", 0.2875, 0.8985, 0.7304], ["Ga", 0.4639, 0.6261, 0.9422], ["Ga", 0.5896, 0.2746, 0.711], ["Ga", 0.6206, 0.1192, 0.788], ["O", 0.4726, 0.7101, 0.908], ["O", 0.3328, 0.6555, 0.9624], ["O", 0.8691, 0.6704, 0.6343], ["Ga", 0.6587, 0.9892, 0.9466], ["O", 0.6797, 0.3333, 0.6321], ["O", 0.338, 0.3316, 0.6744], ["Ga", 0.6503, 0.6398, 0.7819], ["O", 0.5594, 0.9709, 0.8141], ["Ga", 0.3858, 0.0735, 0.744], ["Ga", 0.517, 0.9594, 0.7062], ["Ga", 0.829, 0.4907, 0.6531], ["Ga", 0.327, 0.4799, 0.6564], ["Ga", 0.3228, 0.639, 0.878], ["O", 0.2022, 0.2554, 0.7493], ["O", 0.4454, 0.1003, 0.7808], ["O", 0.6221, 0.8177, 0.9608], ["O", 0.1702, 0.9586, 0.6787], ["Ga", 0.4877, 0.37, 0.8956], ["O", 0.305, 0.6541, 0.8074], ["O", 0.8486, 0.7972, 0.6792], ["O", 0.6877, 0.3493, 0.9608], ["O", 0.7678, 0.0028, 0.9156], ["O", 0.9782, 0.921, 0.9069], ["O", 0.5364, 0.4664, 0.8615], ["Ga", 0.3939, 0.3726, 0.7475], ["O", 0.965, 0.5042, 0.7574], ["O", 0.967, 0.6619, 0.9044], ["Ga", 0.0308, 0.8895, 0.8193], ["O", 0.4892, 0.492, 0.6334], ["O", 0.0094, 0.4876, 0.961], ["Mg", 0.9987, 0.6934, 0.7686], ["O", 0.1781, 0.4819, 0.6774], ["O", 0.6763, 0.6894, 0.7342], ["O", 0.3987, 0.0659, 0.8442], ["O", 0.1858, 0.8299, 0.6351], ["O", 0.8433, 0.976, 0.728], ["O", 0.2885, 0.2403, 0.868], ["O", 0.6951, 0.0576, 0.6853], ["O", 0.6204, 0.0134, 0.8795], ["O", 0.6752, 0.4749, 0.9097], ["Ga", 0.1698, 0.6374, 0.9469], ["O", 0.3425, 0.6605, 0.6349], ["Mg", 0.8463, 0.33, 0.9433], ["Ga", 0.339, 0.9915, 0.6549], ["O", 0.1634, 0.333, 0.6332], ["O", 0.5, 0.0116, 0.9551], ["Ga", 0.9189, 0.3163, 0.7656], ["O", 0.1529, 0.7942, 0.9582], ["O", 0.8159, 0.6391, 0.7837], ["O", 0.1365, 0.0475, 0.7972], ["O", 0.6236, 0.7977, 0.7822], ["O", 0.3203, 0.1564, 0.9567], ["O", 0.5584, 0.1079, 0.7285], ["Ga", 0.5037, 0.8161, 0.6519], ["Ga", 0.3871, 0.0634, 0.9327], ["O", 0.8512, 0.3575, 0.6757], ["O", 0.2451, 0.4615, 0.8596], ["O", 0.5479, 0.4537, 0.7695], ["Ga", 0.131, 0.8252, 0.7088], ["O", 0.4492, 0.1873, 0.9019], ["O", 0.7418, 0.228, 0.8472], ["Ga", 0.5, 0.7587, 0.8155], ["Ga", 0.8693, 0.127, 0.7053], ["Ga", 0.1432, 0.2114, 0.7861], ["O", 0.5319, 0.1948, 0.6748], ["O", 0.8343, 0.6617, 0.9613], ["O", 0.0269, 0.2865, 0.7911]]}, "structure_after_r2scan": {"lattice_angstrom": [[9.567, 5.524, 0.0], [-9.567, 5.524, 0.0], [0.0, 0.0, 47.124]], "sites_fractional": [["Ga", 0.9991, 0.4971, 0.5958], ["Ga", 0.1718, 0.831, 0.5958], ["Ga", 0.0025, 0.999, 0.5956], ["Ga", 0.1664, 0.3314, 0.5949], ["Ga", 0.3306, 0.6605, 0.5946], ["Ga", 0.3336, 0.1618, 0.5951], ["Ga", 0.5012, 0.4987, 0.5942], ["Ga", 0.6669, 0.8289, 0.5959], ["Ga", 0.5041, 0.9991, 0.5941], ["Ga", 0.6663, 0.3299, 0.5943], ["Ga", 0.8403, 0.6664, 0.5951], ["Ga", 0.8353, 0.1674, 0.5962], ["N", 0.1657, 0.6626, 0.5816], ["N", 0.3364, 0.9978, 0.5814], ["N", 0.1684, 0.1655, 0.5819], ["N", 0.3338, 0.4971, 0.5812], ["N", 0.5, 0.829, 0.5819], ["N", 0.4991, 0.3304, 0.5816], ["N", 0.6717, 0.6655, 0.5821], ["N", 0.8333, 0.9981, 0.583], ["N", 0.6691, 0.1649, 0.5812], ["N", 0.8337, 0.4979, 0.5818], ["N", 0.0053, 0.8334, 0.582], ["N", 0.0006, 0.3322, 0.5816], ["Ga", 0.1662, 0.6661, 0.5404], ["Ga", 0.3335, 0.9997, 0.5402], ["Ga", 0.167, 0.1667, 0.5405], ["Ga", 0.333, 0.4995, 0.5401], ["Ga", 0.5, 0.8327, 0.5404], ["Ga", 0.4996, 0.3327, 0.5403], ["Ga", 0.6677, 0.6668, 0.5404], ["Ga", 0.8333, 0.0001, 0.541], ["Ga", 0.6673, 0.1666, 0.5401], ["Ga", 0.8337, 0.5, 0.5404], ["Ga", 0.001, 0.8336, 0.5406], ["Ga", 0.9999, 0.3334, 0.5404], ["N", 0.0, 0.5, 0.5267], ["N", 0.1667, 0.8333, 0.5267], ["N", 0.0, 0.0, 0.5267], ["N", 0.1667, 0.3333, 0.5267], ["N", 0.3333, 0.6667, 0.5267], ["N", 0.3333, 0.1667, 0.5267], ["N", 0.5, 0.5, 0.5267], ["N", 0.6667, 0.8333, 0.5267], ["N", 0.5, 0.0, 0.5267], ["N", 0.6667, 0.3333, 0.5267], ["N", 0.8333, 0.6667, 0.5267], ["N", 0.8333, 0.1667, 0.5267], ["Ga", 0.0, 0.5, 0.4852], ["Ga", 0.1667, 0.8333, 0.4852], ["Ga", 0.0, 0.0, 0.4852], ["Ga", 0.1667, 0.3333, 0.4852], ["Ga", 0.3333, 0.6667, 0.4852], ["Ga", 0.3333, 0.1667, 0.4852], ["Ga", 0.5, 0.5, 0.4852], ["Ga", 0.6667, 0.8333, 0.4852], ["Ga", 0.5, 0.0, 0.4852], ["Ga", 0.6667, 0.3333, 0.4852], ["Ga", 0.8333, 0.6667, 0.4852], ["Ga", 0.8333, 0.1667, 0.4852], ["N", 0.1667, 0.6667, 0.4716], ["N", 0.3333, 1.0, 0.4716], ["N", 0.1667, 0.1667, 0.4716], ["N", 0.3333, 0.5, 0.4716], ["N", 0.5, 0.8333, 0.4716], ["N", 0.5, 0.3333, 0.4716], ["N", 0.6667, 0.6667, 0.4716], ["N", 0.8333, 1.0, 0.4716], ["N", 0.6667, 0.1667, 0.4716], ["N", 0.8333, 0.5, 0.4716], ["N", 0.0, 0.8333, 0.4716], ["N", 1.0, 0.3333, 0.4716], ["Ga", 0.1667, 0.6667, 0.4301], ["Ga", 0.3333, 1.0, 0.4301], ["Ga", 0.1667, 0.1667, 0.4301], ["Ga", 0.3333, 0.5, 0.4301], ["Ga", 0.5, 0.8333, 0.4301], ["Ga", 0.5, 0.3333, 0.4301], ["Ga", 0.6667, 0.6667, 0.4301], ["Ga", 0.8333, 1.0, 0.4301], ["Ga", 0.6667, 0.1667, 0.4301], ["Ga", 0.8333, 0.5, 0.4301], ["Ga", 0.0, 0.8333, 0.4301], ["Ga", 1.0, 0.3333, 0.4301], ["N", 0.0, 0.5, 0.4165], ["N", 0.1667, 0.8333, 0.4165], ["N", 0.0, 0.0, 0.4165], ["N", 0.1667, 0.3333, 0.4165], ["N", 0.3333, 0.6667, 0.4165], ["N", 0.3333, 0.1667, 0.4165], ["N", 0.5, 0.5, 0.4165], ["N", 0.6667, 0.8333, 0.4165], ["N", 0.5, 0.0, 0.4165], ["N", 0.6667, 0.3333, 0.4165], ["N", 0.8333, 0.6667, 0.4165], ["N", 0.8333, 0.1667, 0.4165], ["Ga", 0.0, 0.5, 0.3749], ["Ga", 0.1667, 0.8333, 0.3749], ["Ga", 0.0, 0.0, 0.3749], ["Ga", 0.1667, 0.3333, 0.3749], ["Ga", 0.3333, 0.6667, 0.3749], ["Ga", 0.3333, 0.1667, 0.3749], ["Ga", 0.5, 0.5, 0.3749], ["Ga", 0.6667, 0.8333, 0.3749], ["Ga", 0.5, 0.0, 0.3749], ["Ga", 0.6667, 0.3333, 0.3749], ["Ga", 0.8333, 0.6667, 0.3749], ["Ga", 0.8333, 0.1667, 0.3749], ["N", 0.1667, 0.6667, 0.3614], ["N", 0.3333, 1.0, 0.3614], ["N", 0.1667, 0.1667, 0.3614], ["N", 0.3333, 0.5, 0.3614], ["N", 0.5, 0.8333, 0.3614], ["N", 0.5, 0.3333, 0.3614], ["N", 0.6667, 0.6667, 0.3614], ["N", 0.8333, 1.0, 0.3614], ["N", 0.6667, 0.1667, 0.3614], ["N", 0.8333, 0.5, 0.3614], ["N", 0.0, 0.8333, 0.3614], ["N", 1.0, 0.3333, 0.3614], ["H", 0.3333, 1.0, 0.3397], ["H", 0.1667, 0.1667, 0.3397], ["H", 0.3333, 0.5, 0.3397], ["H", 0.5, 0.8333, 0.3397], ["H", 0.6667, 0.6667, 0.3397], ["H", 0.6667, 0.1667, 0.3397], ["H", 0.8333, 0.5, 0.3397], ["H", 0.0, 0.8333, 0.3397], ["H", 1.0, 0.3333, 0.3397], ["Ga", 0.9988, 0.501, 0.0003], ["Ga", 0.1615, 0.83, 0.9986], ["Ga", 0.996, 0.0003, 0.9995], ["Ga", 0.1711, 0.341, 0.0012], ["Ga", 0.3333, 0.6679, 0.0008], ["Ga", 0.3277, 0.1661, 0.9987], ["Ga", 0.5002, 0.5053, 0.001], ["Ga", 0.6655, 0.8363, 0.9994], ["Ga", 0.4932, 0.0021, 0.9994], ["Ga", 0.6668, 0.3358, 0.9999], ["Ga", 0.8337, 0.67, 0.0003], ["Ga", 0.8314, 0.1688, 0.0019], ["N", 0.166, 0.6678, 0.0137], ["N", 0.3276, 0.9998, 0.0123], ["N", 0.1645, 0.1682, 0.0131], ["N", 0.3371, 0.5061, 0.0152], ["N", 0.4974, 0.838, 0.0132], ["N", 0.4962, 0.3332, 0.0124], ["N", 0.6676, 0.6715, 0.014], ["N", 0.8324, 0.0021, 0.0141], ["N", 0.66, 0.1667, 0.0138], ["N", 0.8331, 0.5022, 0.0141], ["N", 0.0004, 0.8357, 0.0134], ["N", 0.0009, 0.3353, 0.0139], ["Ga", 0.1666, 0.667, 0.0549], ["Ga", 0.3324, 0.9997, 0.0545], ["Ga", 0.1662, 0.1665, 0.0547], ["Ga", 0.3342, 0.5011, 0.0558], ["Ga", 0.4999, 0.8342, 0.0547], ["Ga", 0.4993, 0.333, 0.0545], ["Ga", 0.6672, 0.6678, 0.0551], ["Ga", 0.8334, 0.9998, 0.0551], ["Ga", 0.6652, 0.1665, 0.0551], ["Ga", 0.8335, 0.5005, 0.0551], ["Ga", 0.0002, 0.8336, 0.0547], ["Ga", 0.0004, 0.3339, 0.0552], ["N", 0.0, 0.5, 0.0687], ["N", 0.1667, 0.8333, 0.0687], ["N", 0.0, 0.0, 0.0687], ["N", 0.1667, 0.3333, 0.0687], ["N", 0.3333, 0.6667, 0.0687], ["N", 0.3333, 0.1667, 0.0687], ["N", 0.5, 0.5, 0.0687], ["N", 0.6667, 0.8333, 0.0687], ["N", 0.5, 0.0, 0.0687], ["N", 0.6667, 0.3333, 0.0687], ["N", 0.8333, 0.6667, 0.0687], ["N", 0.8333, 0.1667, 0.0687], ["Ga", 0.0, 0.5, 0.1102], ["Ga", 0.1667, 0.8333, 0.1102], ["Ga", 0.0, 0.0, 0.1102], ["Ga", 0.1667, 0.3333, 0.1102], ["Ga", 0.3333, 0.6667, 0.1102], ["Ga", 0.3333, 0.1667, 0.1102], ["Ga", 0.5, 0.5, 0.1102], ["Ga", 0.6667, 0.8333, 0.1102], ["Ga", 0.5, 0.0, 0.1102], ["Ga", 0.6667, 0.3333, 0.1102], ["Ga", 0.8333, 0.6667, 0.1102], ["Ga", 0.8333, 0.1667, 0.1102], ["N", 0.1667, 0.6667, 0.1238], ["N", 0.3333, 1.0, 0.1238], ["N", 0.1667, 0.1667, 0.1238], ["N", 0.3333, 0.5, 0.1238], ["N", 0.5, 0.8333, 0.1238], ["N", 0.5, 0.3333, 0.1238], ["N", 0.6667, 0.6667, 0.1238], ["N", 0.8333, 1.0, 0.1238], ["N", 0.6667, 0.1667, 0.1238], ["N", 0.8333, 0.5, 0.1238], ["N", 0.0, 0.8333, 0.1238], ["N", 1.0, 0.3333, 0.1238], ["Ga", 0.1667, 0.6667, 0.1653], ["Ga", 0.3333, 1.0, 0.1653], ["Ga", 0.1667, 0.1667, 0.1653], ["Ga", 0.3333, 0.5, 0.1653], ["Ga", 0.5, 0.8333, 0.1653], ["Ga", 0.5, 0.3333, 0.1653], ["Ga", 0.6667, 0.6667, 0.1653], ["Ga", 0.8333, 1.0, 0.1653], ["Ga", 0.6667, 0.1667, 0.1653], ["Ga", 0.8333, 0.5, 0.1653], ["Ga", 0.0, 0.8333, 0.1653], ["Ga", 1.0, 0.3333, 0.1653], ["N", 0.0, 0.5, 0.1789], ["N", 0.1667, 0.8333, 0.1789], ["N", 0.0, 0.0, 0.1789], ["N", 0.1667, 0.3333, 0.1789], ["N", 0.3333, 0.6667, 0.1789], ["N", 0.3333, 0.1667, 0.1789], ["N", 0.5, 0.5, 0.1789], ["N", 0.6667, 0.8333, 0.1789], ["N", 0.5, 0.0, 0.1789], ["N", 0.6667, 0.3333, 0.1789], ["N", 0.8333, 0.6667, 0.1789], ["N", 0.8333, 0.1667, 0.1789], ["Ga", 0.0, 0.5, 0.2205], ["Ga", 0.1667, 0.8333, 0.2205], ["Ga", 0.0, 0.0, 0.2205], ["Ga", 0.1667, 0.3333, 0.2205], ["Ga", 0.3333, 0.6667, 0.2205], ["Ga", 0.3333, 0.1667, 0.2205], ["Ga", 0.5, 0.5, 0.2205], ["Ga", 0.6667, 0.8333, 0.2205], ["Ga", 0.5, 0.0, 0.2205], ["Ga", 0.6667, 0.3333, 0.2205], ["Ga", 0.8333, 0.6667, 0.2205], ["Ga", 0.8333, 0.1667, 0.2205], ["N", 0.1667, 0.6667, 0.234], ["N", 0.3333, 1.0, 0.234], ["N", 0.1667, 0.1667, 0.234], ["N", 0.3333, 0.5, 0.234], ["N", 0.5, 0.8333, 0.234], ["N", 0.5, 0.3333, 0.234], ["N", 0.6667, 0.6667, 0.234], ["N", 0.8333, 1.0, 0.234], ["N", 0.6667, 0.1667, 0.234], ["N", 0.8333, 0.5, 0.234], ["N", 0.0, 0.8333, 0.234], ["N", 1.0, 0.3333, 0.234], ["H", 0.3333, 1.0, 0.2557], ["H", 0.1667, 0.1667, 0.2557], ["H", 0.3333, 0.5, 0.2557], ["H", 0.5, 0.8333, 0.2557], ["H", 0.6667, 0.6667, 0.2557], ["H", 0.6667, 0.1667, 0.2557], ["H", 0.8333, 0.5, 0.2557], ["H", 0.0, 0.8333, 0.2557], ["H", 1.0, 0.3333, 0.2557], ["O", 0.5237, 0.531, 0.9616], ["Ga", 0.7847, 0.3647, 0.8297], ["O", 0.0859, 0.7737, 0.8027], ["Mg", 0.6923, 0.4207, 0.7669], ["O", 0.1671, 0.6846, 0.8575], ["O", 0.8375, 0.1938, 0.6349], ["Ga", 0.6846, 0.185, 0.6565], ["Ga", 0.2656, 0.0494, 0.8749], ["O", 0.0956, 0.8904, 0.859], ["O", 0.2263, 0.3703, 0.9641], ["O", 0.94, 0.7604, 0.7331], ["O", 0.7062, 0.0804, 0.7656], ["O", 0.338, 0.1478, 0.6348], ["O", 0.9962, 0.5002, 0.6352], ["O", 0.9741, 0.4613, 0.8231], ["Mg", 0.9811, 0.8062, 0.9367], ["Ga", 0.4975, 0.3327, 0.655], ["O", 0.4187, 0.715, 0.8543], ["Ga", 0.3201, 0.3577, 0.8454], ["Ga", 0.216, 0.2331, 0.9408], ["O", 0.6982, 0.28, 0.7949], ["Ga", 0.6739, 0.5143, 0.9477], ["Mg", 0.123, 0.4092, 0.8164], ["O", 0.001, 0.6273, 0.6864], ["Ga", 0.1052, 0.7533, 0.886], ["O", 0.0173, 0.0014, 0.6343], ["O", 0.9253, 0.2714, 0.7283], ["O", 0.9953, 0.9876, 0.9607], ["O", 0.243, 0.3231, 0.8105], ["O", 0.8282, 0.7932, 0.8388], ["O", 0.6894, 0.3719, 0.727], ["O", 0.6719, 0.7372, 0.8789], ["O", 0.3761, 0.852, 0.6762], ["O", 0.7592, 0.4951, 0.8522], ["O", 0.824, 0.3247, 0.9009], ["Ga", 0.5247, 0.024, 0.8487], ["O", 0.5078, 0.8127, 0.7278], ["Ga", 0.9691, 0.8465, 0.6558], ["Ga", 0.6556, 0.6066, 0.849], ["Mg", 0.1622, 0.6488, 0.6589], ["O", 0.6372, 0.7974, 0.635], ["Ga", 0.8028, 0.784, 0.7185], ["Mg", 0.1576, 0.1635, 0.6585], ["Ga", 0.6572, 0.9013, 0.7543], ["O", 0.8066, 0.1737, 0.9637], ["Ga", 0.4766, 0.6347, 0.718], ["O", 0.4857, 0.6479, 0.6777], ["O", 0.3292, 0.4703, 0.7281], ["Mg", 0.8809, 0.4287, 0.7165], ["Ga", 0.8077, 0.481, 0.8899], ["O", 0.0631, 0.1935, 0.9198], ["Mg", 0.0819, 0.2252, 0.8795], ["O", 0.5152, 0.9956, 0.6341], ["O", 0.3676, 0.1958, 0.7288], ["O", 0.012, 0.1919, 0.6831], ["Ga", 0.9995, 0.3337, 0.6569], ["O", 0.2198, 0.9245, 0.9072], ["Mg", 0.2614, 0.9895, 0.8102], ["Ga", 0.5376, 0.7831, 0.8848], ["Ga", 0.7658, 0.1403, 0.8832], ["O", 0.3506, 0.3759, 0.9183], ["Ga", 0.8508, 0.8945, 0.873], ["O", 0.5385, 0.6011, 0.8198], ["O", 0.8894, 0.0823, 0.8675], ["O", 0.6662, 0.4959, 0.6714], ["Ga", 0.9114, 0.0265, 0.9308], ["O", 0.167, 0.6374, 0.9078], ["Mg", 0.1325, 0.338, 0.7158], ["Ga", 0.6454, 0.6488, 0.6587], ["Ga", 0.1215, 0.6457, 0.8206], ["O", 0.2148, 0.8467, 0.7345], ["Ga", 0.3784, 0.5357, 0.9408], ["Ga", 0.537, 0.2347, 0.7125], ["Ga", 0.5749, 0.0851, 0.7887], ["O", 0.4068, 0.6403, 0.9071], ["O", 0.3202, 0.6498, 0.9614], ["O", 0.8647, 0.6751, 0.635], ["Ga", 0.6535, 0.0113, 0.9487], ["O", 0.6582, 0.3229, 0.6334], ["O", 0.3396, 0.3287, 0.6734], ["Ga", 0.6103, 0.6108, 0.782], ["O", 0.5222, 0.9373, 0.8149], ["Ga", 0.3332, 0.0233, 0.7443], ["Ga", 0.51, 0.9424, 0.704], ["Ga", 0.842, 0.5102, 0.6589], ["Ga", 0.3173, 0.4758, 0.6586], ["Ga", 0.2573, 0.5968, 0.8776], ["O", 0.1618, 0.2271, 0.7518], ["O", 0.3982, 0.0574, 0.7809], ["O", 0.6605, 0.8613, 0.9615], ["O", 0.1273, 0.9318, 0.6794], ["Ga", 0.4734, 0.3489, 0.8972], ["O", 0.2597, 0.6161, 0.8056], ["O", 0.8087, 0.7901, 0.679], ["O", 0.685, 0.3614, 0.9611], ["O", 0.7595, 0.0388, 0.9169], ["O", 0.9274, 0.902, 0.9075], ["O", 0.4916, 0.4321, 0.8622], ["Ga", 0.3532, 0.3376, 0.7487], ["O", 0.9149, 0.4691, 0.7592], ["O", 0.9346, 0.6544, 0.9036], ["Ga", 0.9984, 0.8549, 0.8244], ["O", 0.4955, 0.4947, 0.6334], ["O", 0.0065, 0.4978, 0.9612], ["Mg", 0.9575, 0.6683, 0.7683], ["O", 0.1632, 0.4754, 0.6785], ["O", 0.6373, 0.6591, 0.7345], ["O", 0.3737, 0.0457, 0.8449], ["O", 0.2001, 0.8298, 0.6344], ["O", 0.8099, 0.9538, 0.729], ["O", 0.2312, 0.1927, 0.8671], ["O", 0.6831, 0.0515, 0.6854], ["O", 0.5736, 0.9681, 0.8812], ["O", 0.6537, 0.4677, 0.91], ["Ga", 0.1633, 0.6499, 0.9459], ["O", 0.3283, 0.649, 0.6345], ["Mg", 0.8434, 0.3423, 0.9431], ["Ga", 0.3423, 0.9906, 0.6528], ["O", 0.1571, 0.3304, 0.6341], ["O", 0.4868, 0.013, 0.9568], ["Ga", 0.8772, 0.2828, 0.7672], ["O", 0.1526, 0.8059, 0.9592], ["O", 0.7753, 0.6105, 0.7849], ["O", 0.0968, 0.0188, 0.8031], ["O", 0.5788, 0.7665, 0.7814], ["O", 0.3034, 0.1416, 0.9582], ["O", 0.5041, 0.064, 0.7281], ["Ga", 0.4852, 0.8073, 0.6501], ["Ga", 0.3584, 0.0408, 0.9338], ["O", 0.8363, 0.3471, 0.6765], ["O", 0.1913, 0.4182, 0.8607], ["O", 0.5076, 0.4225, 0.7705], ["Ga", 0.081, 0.7963, 0.7077], ["O", 0.4272, 0.1651, 0.9022], ["O", 0.7003, 0.1957, 0.8504], ["Ga", 0.4539, 0.7236, 0.8148], ["Ga", 0.8522, 0.1085, 0.7056], ["Ga", 0.1037, 0.1781, 0.7885], ["O", 0.5074, 0.1728, 0.6748], ["O", 0.8283, 0.6688, 0.9612], ["O", 0.9822, 0.2483, 0.7926]]}, "definitions": "The barrier for holes is the channel's valence edge less the insulator's, and that for electrons is the insulator's conduction edge less the channel's. By our own rule, the glass's valence edge passes over one filled level for every 20 anions, which in oxides usually puts it 0.2 to 0.7 eV under the highest, and with nitrogen can put it further. Its conduction edge passes over up to as many empty levels that are spread over fewer than ten atoms.", "run_times": ["r²SCAN and HSE06 on the channel's crystal (4 atoms): 11 s on 16 vCPUs (Intel Xeon).", "melt, quench and vibrations of the glass with PET-MAD, 6 runs (120 atoms): 1,311 to 3,586 s each on 4 vCPUs (AMD EPYC, Intel Xeon).", "r²SCAN relaxation of the glass in the DFT code, 6 runs (120 atoms): 123 to 498 s each on 16 vCPUs (AMD EPYC, Intel Xeon).", "levels of the glass in the DFT code, once with HSE06 and twice with dielectric-dependent PBE0, 6 runs (120 atoms): 364 to 600 s each on 16 vCPUs (AMD EPYC).", "melt and quench of the insulator on the channel with PET-MAD, 10 runs (309 atoms): 1,534 to 2,349 s each on 16 vCPUs (AMD EPYC).", "r²SCAN relaxation of the stack in the DFT code, 10 runs (399 atoms): 363 to 916 s each on 16 vCPUs (Intel Xeon)."]}